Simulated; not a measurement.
{"formula": "Ir3Cu", "space_group": "R-3m", "property": "phonon-limited electrical resistivity", "method": {"name": "Harmonic phonons and their coupling to the electrons by linear response in r²SCAN, without spin–orbit coupling, and then the Boltzmann equation, whose result our own script scales to the converged plasma energy", "program": "dft", "known_error": "In our tests it gave 0.35 to 1.6 times the measured resistivities of 37 compounds, and typically 0.85 times."}, "notes": ["Its metals are perfectly ordered here, and a real alloy of them may not be. The resistivity is the ordered model's. Scattering by disorder is left out, and can far outweigh the phonons', so the disordered alloy's may be many times higher.", "The mesh of phonons stands for a supercell 12 Å wide. The electrons' smearing of 0.4 eV, with which the phonons were calculated, can hide a weak charge-density wave.", "The resistivity that is given without an axis is the inverse of the conductivity's mean over directions, the mean free path is a mean too, and the plasma energy a root mean square.", "Spin–orbit coupling is left out, which may matter with Ir.", "In our tests on 20 superconductors, λ in r²SCAN was typically 1.5 times the value inferred from experiment."], "structure": {"cell": {"a": 2.704, "c": 25.906}, "sites": [["Ir", "3a", 0, 0, 0], ["Ir", "6c", 0, 0, 0.2483], ["Cu", "3b", 0, 0, 0.5]], "relaxed_in": "r²SCAN", "starting_structure": "a calculated one from the Alexandria database"}, "values": {"resistivity_300K_microohm_cm": 6.7, "resistivity_by_axis_300K_microohm_cm": {"a": 6.2, "c": 8.0}, "resistivity_rise_300K_percent_per_K": 0.36, "resistivity_77K_microohm_cm": 1.0, "resistivity_of_8nm_wire_along_best_of_three_axes_300K_microohm_cm": 11, "current_weighted_mean_free_path_300K_nm": 9.7, "drude_lifetime_300K_fs": 12, "electronic_thermal_conductivity_by_wiedemann_franz_300K_W_per_m_K": 110, "plasma_energy_eV": 7.7, "root_mean_square_fermi_speed_1e6_m_per_s": 0.68, "states_of_both_spins_at_fermi_level_per_eV_per_atom": 0.67, "electron_phonon_coupling_lambda": 0.31, "transport_electron_phonon_coupling": 0.35, "phonon_energy_below_which_half_of_the_transport_coupling_lies_meV": 18}, "ground_state": {"method": "r²SCAN", "program": "dft", "energy_above_hull_meV_per_atom": 42, "magnetic_order": "none"}, "notes_on_the_results": {"notes": ["In μΩ cm, the resistivity is 1207 times the transport coupling, λ_tr, over the square of the plasma energy in eV, times 0.96 for how fully 300 K excites the phonons, and times 0.98 for the rest: the current favours the states that scatter least, and the bands change within kT of the Fermi level. The rise with temperature and the value at 77 K are by Ziman's formula, which at 77 K lay 10 to 80% above the full Boltzmann equation in our tests.", "The wire is a square one along a, the best of three directions at right angles, whose walls scatter every electron diffusely.", "The mean free path isn't scaled to the converged plasma energy, and its convergence with the mesh for the Fermi surface wasn't checked. With an eighth of the points on the mesh for the Fermi surface, the resistivity comes out 4% higher, and changes by up to 5% along single directions, and the wire's differs by 5%. That is usually mostly the coarser mesh's own error, and no error bar. The full mesh's density of states is within 3% of the converged one. The phonons' own mesh wasn't refined. The phonons were calculated directly at none of the wavevectors that would double the primitive cell, so an instability there could be missed."]}, "run_times": {"this_property": ["r²SCAN single point (4 atoms, 169 k-points): 7 s on 4 vCPUs (Intel Xeon).", "r²SCAN relaxation (4 atoms, 784 k-points, 4 steps): 43 s on 4 vCPUs (Intel Xeon).", "r²SCAN relaxation (4 atoms, 4,563 k-points, 5 steps): 36 s on 16 vCPUs (AMD EPYC).", "r²SCAN DFPT electron–phonon coupling with its ground state, Boltzmann resistivity and Eliashberg equations (4 atoms, 675 k-points, 25-point q-mesh, 12,800-point fine k- and q-mesh): 37 min on 60 vCPUs (AMD EPYC).", "Together these used 37 vCPU-hours."]}}